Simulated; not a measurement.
{"formula": "BaSr2Fe2N4", "space_group": "Immm", "property": "orbital make-up of the electronic states", "method": {"name": "r²SCAN, with Löwdin's projections of the states", "program": "our DFT code", "known_error": "In our tests on 61 crystals, our DFT code and VASP agreed within 0.05 eV on a centre and 1 point on a share nine times in ten, but another choice of orbitals often changes a share by 10 to 60% of itself, and typically moves a centre by 0.1 eV, or by 0.3 for an early metal's d and 0.7 for a metal's p."}, "notes": ["Our DFT code projects the states on free atoms' orbitals, made orthogonal by Löwdin's method, and our own script averages over energy, so counts and shares are approximate.", "A shell's centre is the mean energy of the middle 80% of its filled states, over all its element's atoms, and its marks are the means around their 10% and 90% points. Its count includes its share of the bonds, so a formally empty shell has one too.", "What a shell has below the lowest energy that is counted, as in the 2s bands of N, O and F, is left out, so its count can be short.", "Energies are from the valence-band top, and states are counted down to −12 eV, or −17 for Ba 5p. A shell may have gaps between its marks, so its centre is a mean and needn't be a level. Weight in a distant band can pull a mark far out, and the centre too.", "The shares of the highest filled and the lowest empty state are means over any states that are degenerate with them. Those within 0.3 eV can differ, since a flatter band nearby can outweigh that state.", "The rest of the states lies in shells that aren't named, such as most elements' outer s, or in no orbital, as between the atoms. Most metals' empty p shells aren't projected on, so their neighbours' counts and shares take in part of that weight.", "The empty d shells of Ba and Sr are projected on for the shares, and not for the counts.", "The d shells of Ba and Sr are wide enough to take in part of the neighbours' states, so their weight in the filled states can be too high.", "These states are calculated without spin–orbit coupling, which would split Ba 5p.", "The remaining notes are on the crystal's structure and ground state.", "r²SCAN can choose the wrong magnetic order, or give one to a crystal that really has none."], "caution": "The crystal's structure or ground state is in some doubt; see the notes after the results.", "values": {"filled_shells": {"Ba 5p": {"electrons_per_atom": 5.9, "centre_eV": -12.93, "lower_mark_eV": -14.0, "upper_mark_eV": -12.4}, "Fe 3d": {"electrons_per_atom": 6.3, "centre_eV": -2.48, "lower_mark_eV": -4.7, "upper_mark_eV": -0.4}, "N 2p": {"electrons_per_atom": 4.4, "centre_eV": -2.84, "lower_mark_eV": -4.7, "upper_mark_eV": -0.8}}, "shares_within_0.3_eV_of_the_valence_band_top_percent": {"N 2p": 45, "Fe 3d": 41, "Sr 4d": 6, "Ba 5d": 3, "the rest": 5}, "shares_within_0.3_eV_of_the_conduction_band_bottom_percent": {"Fe 3d": 37, "N 2p": 27, "Sr 4d": 22, "Ba 5d": 12, "the rest": 2}, "shares_of_the_highest_filled_state_percent": {"N 2p": 57, "Fe 3d": 32, "Sr 4d": 5, "Ba 5d": 1, "the rest": 4}, "shares_of_the_lowest_empty_state_percent": {"Fe 3d": 35, "N 2p": 25, "Sr 4d": 24, "Ba 5d": 15, "the rest": 1}}, "structure": {"cell": {"a": 5.189, "b": 5.687, "c": 11.424}, "sites": [["Ba", "2a", 0, 0, 0], ["Sr", "4j", 0.5, 0, 0.2174], ["Fe", "4i", 0, 0, 0.3971], ["N", "4h", 0, 0.238, 0.5], ["N", "4i", 0, 0, 0.2454]], "relaxed_in": "r²SCAN", "starting_structure": "a calculated one, made by putting other elements into a structure from the Materials Project or the Crystallography Open Database and relaxing it with the learned potential PET-OMat"}, "ground_state": {"method": "r²SCAN", "program": "our DFT code", "energy_above_hull_meV_per_atom": 31, "magnetic_order": "antiferromagnetic"}, "notes_on_the_results": {"notes": ["The highest energy at which Ba 5p holds most of the states is −12.37 eV, and the next band begins 6.85 eV above that.", "The remaining notes are on the crystal's structure and ground state.", "Without a U, the gap in r²SCAN of a compound with moments on an open d shell can be several times too narrow."]}, "run_times": {"this_property": ["Our DFT code, r²SCAN single point with density of states, 2 runs (18 atoms, 100 k-points, 648-point k-mesh for the density of states, spin-polarised): 62 to 63 s each on 16 vCPUs (AMD EPYC).", "Of these, the runs added for the analysis of the shells (methods run: r²SCAN) used 17 vCPU-minutes.", "Of these, the runs added for the analysis of the band edges (methods run: r²SCAN) used 17 vCPU-minutes.", "A calculation may also rest on runs that weren't added for it."]}}